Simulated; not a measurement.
{"formula": "Dy2O3", "space_group": "Ia-3", "property": "a dopant's or impurity's charge states, levels and formation energy", "of": {"defect": "interstitial Ru"}, "series": ["Guests between the atoms in Dy2O3 (Ia-3)", "Ru between the atoms in different crystals"], "results": {"r²SCAN": {"method": {"name": "r²SCAN supercell at one k-point, searched from several starting structures in PBEsol, corrected for its size, and set against HSE06's band edges, with the energies of the states that are stable or nearly so from a larger supercell of 160 atoms", "program": "VASP 6.6.1 for the supercells and the alignment of the band edges, and our DFT code for the host's permittivities, gap in HSE06 and competing phases, with our own scripts for the search, the relaxations and the size correction", "known_error": "As it's run here, against 10 measured levels of interstitials (all in Si or Ge), this method was 0.08 eV off on average, or 7% of the gap (18% at worst), where guessing mid-gap is 27% off. Any that it didn't find in the gap (2) count as at its edge. That passed our mark. As it's run here, against 33 measured levels of 4d and 5d metals on a site (21 in Si or Ge), this method was 0.18 eV off on average, or 14% of the gap (35% at worst), and mostly too high, where guessing mid-gap is 26% off. Any that it didn't find in the gap (5) count as at its edge. That passed our mark. The tests of the method as it's run here weren't blind: the calculation, and our rules for which values count, were refined after results on those cases had been seen, though nothing was fitted to them. Formation energies were checked only for 8 interstitial 3d metals in Si, and were 0.43 eV (16%) from measured ones on average, and mostly too low.", "formation_energies": "They are VASP's, all lowered by 0.08 eV, which is our DFT code's difference from it on single points at a charge of +2, each with its own elements. That is because VASP's PAW files here are lighter. For these runs in our DFT code, VASP's structures were stretched evenly by 0.67% in length, to its own lattice for this crystal. At a charge of −2 the shifted energy still lies about 0.34 eV above our DFT code's."}, "values": {"host_band_gap_in_HSE06_eV": 5.45, "stable_charges": [5, 4, 3, 2, 1, 0, -2], "further_charges_may_be_stable": true, "transition_levels": [{"charges": "+5/+4", "above_valence_band_eV": 0.23, "below_conduction_band_eV": 5.22}, {"charges": "+4/+3", "above_valence_band_eV": 0.67, "below_conduction_band_eV": 4.79}, {"charges": "+3/+2", "above_valence_band_eV": 1.51, "below_conduction_band_eV": 3.94}, {"charges": "+2/+1", "above_valence_band_eV": 3.6, "below_conduction_band_eV": 1.85}, {"charges": "+1/0", "above_valence_band_eV": 4.14, "below_conduction_band_eV": 1.32}, {"charges": "0/-2", "above_valence_band_eV": 4.73, "below_conduction_band_eV": 0.72}], "formation_energy_with_fermi_level_at_valence_band_top_eV": {"+5": -4.85, "+4": -4.62, "+3": -3.96, "+2": -2.45, "+1": 1.16, "0": 5.29, "-1": 10.13, "-2": 14.75}, "formation_energy_with_fermi_level_in_mid_gap_eV": 3.01, "growth_for_these_energies": {"favours_the_defect": "most", "chemical_potentials_from_elements_at_0_K_eV": {"Ru": 0.0}, "in_equilibrium_with": ["elemental Ru"]}, "unpaired_electrons": {"+5": 3, "+4": 2, "+3": 1, "+2": 0, "+1": 1, "0": 2, "-2": 0}, "capture_of_a_carrier": {"charge_before": 1, "captures": "hole", "zero_phonon_line_eV": 3.6, "relaxation_energy_eV": 1.39, "mean_phonon_energy_meV": 49, "huang_rhys_factor": 28.1, "classical_barrier_to_nonradiative_capture_eV": 0.88, "emission_peak_if_radiative_eV": 2.21, "emission_width_at_300_K_eV": 0.72}}, "bader_charges": {"method": "Bader's partition of r²SCAN's density in our DFT code, on VASP's structures and spins, in units of e. They are usually much smaller than formal charges. For these runs in our DFT code, VASP's structures were stretched evenly by 0.67% in length, to its own lattice for this crystal.", "by_the_cell's_charge": {"+5": {"guest": 1.91, "nearest_neighbours": [{"element": "O", "count": 6, "mean_charge": -1.21, "in_the_perfect_crystal": -1.44}]}, "+4": {"guest": 1.6, "nearest_neighbours": [{"element": "O", "count": 6, "mean_charge": -1.26, "in_the_perfect_crystal": -1.44}]}, "+3": {"guest": 1.28, "nearest_neighbours": [{"element": "O", "count": 6, "mean_charge": -1.3, "in_the_perfect_crystal": -1.44}]}, "+2": {"guest": 0.89, "nearest_neighbours": [{"element": "O", "count": 6, "mean_charge": -1.34, "in_the_perfect_crystal": -1.44}]}, "+1": {"guest": 0.51, "nearest_neighbours": [{"element": "O", "count": 6, "mean_charge": -1.37, "in_the_perfect_crystal": -1.44}]}, "0": {"guest": 0.12, "nearest_neighbours": [{"element": "Dy", "count": 6, "mean_charge": 2.09, "in_the_perfect_crystal": 2.16}, {"element": "O", "count": 6, "mean_charge": -1.4, "in_the_perfect_crystal": -1.44}]}, "−2": {"guest": -0.72, "nearest_neighbours": [{"element": "Dy", "count": 1, "mean_charge": 1.84, "in_the_perfect_crystal": 2.16}, {"element": "O", "count": 2, "mean_charge": -1.34, "in_the_perfect_crystal": -1.44}]}}}, "second_code": {"method": "Our DFT code repeated the stable states in r²SCAN as single points on VASP's structures and spins, with its own PAW files and its own energies of the elements. It then searched each for a lower electronic state, with the spin free and the atoms held. The structures, the band edges, any change in a larger supercell and any hydrogen-like estimate are taken from the first calculation, so those aren't checked. For these runs in our DFT code, VASP's structures were stretched evenly by 0.67% in length, to its own lattice for this crystal.", "levels_above_valence_band": {"(+5/+4)": {"VASP_eV": 0.23, "dft_eV": 0.32, "difference_as_percent_of_the_gap": 1.6}, "(+4/+3)": {"VASP_eV": 0.67, "dft_eV": 0.76, "difference_as_percent_of_the_gap": 1.7}, "(+3/+2)": {"VASP_eV": 1.51, "dft_eV": 1.57, "difference_as_percent_of_the_gap": 1.0}, "(+2/+1)": {"VASP_eV": 3.6, "dft_eV": 3.51, "difference_as_percent_of_the_gap": -1.7}, "(+1/0)": {"VASP_eV": 4.14, "dft_eV": 4.01, "difference_as_percent_of_the_gap": -2.3}, "(0/−2)": {"VASP_eV": 4.73, "dft_eV": 4.67, "difference_as_percent_of_the_gap": -1.2}}, "formation_energy_from_the_elements_in_mid_gap": {"VASP_eV": 3.08, "dft_eV": 3.01, "difference_as_percent": -2.6}, "search_by_charge": {"+5": "It found no state more than 0.05 eV lower.", "+4": "It found no state more than 0.05 eV lower.", "+3": "It found no state more than 0.05 eV lower.", "+2": "It found no state more than 0.05 eV lower.", "+1": "It found no state more than 0.05 eV lower.", "0": "It found no state more than 0.05 eV lower.", "−2": "It found no state more than 0.05 eV lower."}}, "g0w0": {"method": "Our DFT code ran G₀W₀ from r²SCAN, without spin–orbit coupling, on the host's own cell, with a k-mesh of 2×2×2, and on the defect's closed shells, with the supercell's 80 sites and one k-point. A closed shell's quasiparticle gives the level with the atoms held, and our own code corrects that for the cell's size, taking its charge as a point. VASP's energy of the relaxation that follows is added where an electron leaves, and subtracted where one arrives. A level that takes several electrons at once is the mean of its steps. These levels weren't converged in the cell's size or checked against measurements, and a d or f level can depend strongly on the functional from which G₀W₀ starts.", "host's_gap_eV": 5.9, "levels": {"(+3/+2)": {"r²SCAN's_level_as_percent_of_HSE06's_gap": 28, "G₀W₀'s_level_above_its_valence_band_eV": 1.65, "as_percent_of_its_gap": 28, "steps": [{"from_charge": 2, "to_charge": 3, "G₀W₀'s_level_with_the_atoms_held_eV": 0.92, "r²SCAN's_relaxation_energy_eV": 0.81, "change_in_a_larger_supercell_eV": -0.08}]}, "(+2/+1)": {"r²SCAN's_level_as_percent_of_HSE06's_gap": 66, "G₀W₀'s_level_above_its_valence_band_eV": 3.73, "as_percent_of_its_gap": 63, "steps": [{"from_charge": 2, "to_charge": 1, "G₀W₀'s_level_with_the_atoms_held_eV": 5.07, "r²SCAN's_relaxation_energy_eV": 1.31, "change_in_a_larger_supercell_eV": -0.03}]}}}}, "HSE06": {"method": {"name": "HSE06 supercell at one k-point, with the atoms relaxed from where r²SCAN left them after a search in PBEsol, and also from where the other hybrid did, and corrected for its size, with r²SCAN's changes of energy in a larger supercell of 160 atoms", "program": "Our DFT code, after the semilocal runs in VASP 6.6.1, with our own scripts for the search, the relaxations and the size correction", "known_error": "As it's run here, against 9 measured levels of interstitials (all in Si or Ge), this method was 0.13 eV off on average, or 12% of the gap (28% at worst), where guessing mid-gap is 26% off. Any that it didn't find in the gap (2) count as at its edge. That missed our pass mark, since it lacked over a fifth of the levels. It gave no value for 1 more. As it's run here, against 33 measured levels of 4d and 5d metals on a site (21 in Si or Ge), this method was 0.12 eV off on average, or 10% of the gap (32% at worst), and mostly too high, where guessing mid-gap is 26% off. Any that it didn't find in the gap (6) count as at its edge. That passed our mark. The tests of the method as it's run here weren't blind: the calculation, and our rules for which values count, were refined after results on those cases had been seen, though nothing was fitted to them."}, "values": {"host_band_gap_eV": 5.46, "stable_charges": [4, 3, 2, 1, 0, -2], "transition_levels": [{"charges": "+4/+3", "above_valence_band_eV": 0.51, "below_conduction_band_eV": 4.95}, {"charges": "+3/+2", "above_valence_band_eV": 1.39, "below_conduction_band_eV": 4.07}, {"charges": "+2/+1", "above_valence_band_eV": 3.59, "below_conduction_band_eV": 1.88}, {"charges": "+1/0", "above_valence_band_eV": 4.15, "below_conduction_band_eV": 1.31}, {"charges": "0/-2", "above_valence_band_eV": 4.89, "below_conduction_band_eV": 0.57}], "capture_of_a_carrier": {"charge_before": 1, "captures": "hole", "zero_phonon_line_eV": 3.59, "relaxation_energy_eV": 1.51, "mean_phonon_energy_meV": 52, "huang_rhys_factor": 29.1, "classical_barrier_to_nonradiative_capture_eV": 0.71, "emission_peak_if_radiative_eV": 2.07, "emission_width_at_300_K_eV": 0.76}}}, "DD-RSH-CAM": {"method": {"name": "DD-RSH-CAM supercell at one k-point, with the atoms relaxed from where r²SCAN left them after a search in PBEsol, and corrected for its size, with r²SCAN's changes of energy in a larger supercell of 160 atoms", "program": "Our DFT code, after the semilocal runs in VASP 6.6.1, with our own scripts for the search, the relaxations and the size correction", "known_error": "As it's run here, against 9 measured levels of interstitials (all in Si or Ge), this method was 0.23 eV off on average, or 20% of the gap (54% at worst), and mostly too high, where guessing mid-gap is 26% off. Any that it didn't find in the gap (2) count as at its edge. That missed our pass mark, since it lacked over a fifth of the levels. It gave no value for 1 more. As it's run here, against 31 measured levels of 4d and 5d metals on a site (21 in Si or Ge), this method was 0.17 eV off on average, or 13% of the gap (32% at worst), and mostly too high, where guessing mid-gap is 25% off. Any that it didn't find in the gap (6) count as at its edge. That passed our mark. It gave no value for 2 more. The tests of the method as it's run here weren't blind: the calculation, and our rules for which values count, were refined after results on those cases had been seen, though nothing was fitted to them."}, "values": {"host_band_gap_eV": 6.73, "stable_charges": [5, 4, 3, 2, 1, 0, -2], "further_charges_may_be_stable": true, "transition_levels": [{"charges": "+5/+4", "above_valence_band_eV": 0.67, "below_conduction_band_eV": 6.06}, {"charges": "+4/+3", "above_valence_band_eV": 1.34, "below_conduction_band_eV": 5.39}, {"charges": "+3/+2", "above_valence_band_eV": 2.32, "below_conduction_band_eV": 4.41}, {"charges": "+2/+1", "above_valence_band_eV": 4.49, "below_conduction_band_eV": 2.24}, {"charges": "+1/0", "above_valence_band_eV": 5.05, "below_conduction_band_eV": 1.67}, {"charges": "0/-2", "above_valence_band_eV": 6.12, "below_conduction_band_eV": 0.6}], "capture_of_a_carrier": {"charge_before": 3, "captures": "electron", "zero_phonon_line_eV": 4.41, "relaxation_energy_eV": 0.97, "mean_phonon_energy_meV": 60, "huang_rhys_factor": 16.1, "classical_barrier_to_nonradiative_capture_eV": 3.03, "emission_peak_if_radiative_eV": 3.44, "emission_width_at_300_K_eV": 0.63}}}}, "agreement": "The functionals r²SCAN, HSE06 and DD-RSH-CAM agree that this defect can turn positive (a donor level) or negative (an acceptor level), but not on its charges: in r²SCAN and DD-RSH-CAM it is stable at a charge of +5, +4, +3, +2, +1, 0 and −2; in HSE06 at +4, +3, +2, +1, 0 and −2. A level counts here however deep it is, and needn't dope the crystal. Further charges may be stable in r²SCAN and DD-RSH-CAM. Of the levels that can be compared, (+4/+3) differs most: r²SCAN, HSE06 and DD-RSH-CAM put it 12%, 9% and 20% of the way up their gaps, and differ by 11% of the gap. These results aren't independent: the hybrids start from r²SCAN's structures and spins, or from each other's, and try no other charge, and r²SCAN takes HSE06's band edges. At a charge of +6 their spins differ, with a net moment of 2 μB in r²SCAN, 4 μB in HSE06 and 4 μB in DD-RSH-CAM.", "formation_energy_from_the_elements_in_mid_gap": {"about": "The guest comes from its element at 0 K, and any atom that it replaces returns to its own, so no compound limits their chemical potentials. The Fermi level is in the middle of HSE06's gap, and each method has its own lowest charge there. The elements have r²SCAN's structures and magnetic orders in each method, but for weak moments and moves worth under 0.05 eV, and any change that r²SCAN found in a larger supercell is added in each. Unless it's noted otherwise, the r²SCAN and rev-vdW-DF2 values are VASP's, shifted by our DFT code's difference from it on single points in r²SCAN. The HSE06 value comes from the same code and supercells as its levels, with no dispersion forces. The rev-vdW-DF2 value comes from single points in VASP on r²SCAN's structures and spins, at each charge within 0.5 eV of the lowest in r²SCAN. HSE06's and rev-vdW-DF2's formation energies haven't been checked against measurements.", "r²SCAN": {"program": "VASP, shifted towards our DFT code", "charge": 2, "energy_eV": 3.01}, "HSE06": {"no_value": "It isn't settled in this method."}, "rev-vdW-DF2": {"program": "VASP, shifted towards our DFT code", "charge": 2, "energy_eV": 3.23}, "agreement": {"on_the_sign": "they agree", "spread_eV": 0.22, "spread_as_percent_of_the_mean_size": 7}}, "explaining_quantities": {"about": "These are for the first supercell, and the charges that came out stable, except those whose energy is only an estimate. Each functional relaxes from the last one's structure, and stops once it's predicted to gain under 8 meV more (16 in r²SCAN, after its first step), so distances may be a few hundredths of an Å off its own minimum, or still the last one's. One k-point can split bonds that should be equal, by as much as 6% for a soft centre in a narrow gap, and so a splitting of that size doesn't show a real distortion. A guest's move off its site may be false too. Orbitals are Kohn–Sham ones at the supercell's one k-point, which misses the band edges, and count from that functional's own valence-band top with no correction for the cell's charge, so they aren't transition levels. The nearest atoms needn't all be bonded.", "host_band_edges_on_r²SCAN's_structure_with_the_mean_potentials_aligned": {"r²SCAN": {"valence_band_top_eV": 0.0, "conduction_band_bottom_eV": 4.52}, "HSE06": {"valence_band_top_eV": -0.75, "conduction_band_bottom_eV": 4.7}}, "host_static_permittivity_in_r²SCAN_principal_values": [12.7, 12.7, 12.7], "r²SCAN": {"moments_and_shares": "within VASP's atomic spheres", "by_charge": {"+5": {"nearest_atoms_Å": {"O": [1.98, 1.98, 1.98, 1.98, 1.98, 1.98]}, "largest_move_of_a_host_atom_Å": 0.42, "the_cell's_moment_μB": 3, "moment_on_the_guest_μB": 1.92, "highest_filled_orbital": {"eV": -0.19, "percent_on_the_guest": 1}, "lowest_empty_orbital": {"eV": 0.96, "percent_on_the_guest": 62}}, "+4": {"nearest_atoms_Å": {"O": [1.98, 1.98, 2.07, 2.07, 2.08, 2.08]}, "largest_move_of_a_host_atom_Å": 0.44, "the_cell's_moment_μB": 2, "moment_on_the_guest_μB": 1.4, "highest_filled_orbital": {"eV": 0.56, "percent_on_the_guest": 60}, "lowest_empty_orbital": {"eV": 1.14, "percent_on_the_guest": 65}}, "+3": {"nearest_atoms_Å": {"O": [2.11, 2.11, 2.11, 2.11, 2.11, 2.11]}, "largest_move_of_a_host_atom_Å": 0.27, "the_cell's_moment_μB": 1, "moment_on_the_guest_μB": 0.82, "highest_filled_orbital": {"eV": 0.64, "percent_on_the_guest": 61}, "lowest_empty_orbital": {"eV": 1.66, "percent_on_the_guest": 78}}, "+2": {"nearest_atoms_Å": {"O": [2.17, 2.18, 2.18, 2.18, 2.18, 2.18]}, "largest_move_of_a_host_atom_Å": 0.19, "the_cell's_moment_μB": 0, "highest_filled_orbital": {"eV": 1.35, "percent_on_the_guest": 78}, "lowest_empty_orbital": {"eV": 3.98, "percent_on_the_guest": 67}}, "+1": {"nearest_atoms_Å": {"O": [2.2, 2.2, 2.2, 2.2, 2.46, 2.46]}, "largest_move_of_a_host_atom_Å": 0.16, "the_cell's_moment_μB": 1, "moment_on_the_guest_μB": 0.84, "highest_filled_orbital": {"eV": 2.58, "percent_on_the_guest": 67}, "lowest_empty_orbital": {"eV": 4.11, "percent_on_the_guest": 69}}, "0": {"nearest_atoms_Å": {"O": [2.39, 2.39, 2.4, 2.4, 2.4, 2.4], "Dy": [2.75, 2.75, 2.75, 2.75, 2.75, 2.75]}, "largest_move_of_a_host_atom_Å": 0.08, "the_cell's_moment_μB": 2, "moment_on_the_guest_μB": 1.75, "highest_filled_orbital": {"eV": 3.03, "percent_on_the_guest": 72}, "lowest_empty_orbital": {"eV": 4.84, "percent_on_the_guest": 7}}, "-2": {"nearest_atoms_Å": {"O": [2.02, 2.02], "Dy": [2.43, 2.78]}, "largest_move_of_a_host_atom_Å": 0.41, "the_cell's_moment_μB": 0, "highest_filled_orbital": {"eV": 3.18, "percent_on_the_guest": 67}, "lowest_empty_orbital": {"eV": 5.01, "percent_on_the_guest": 3}}}}, "HSE06": {"moments_and_shares": "Hirshfeld's and Voronoi's, in our DFT code", "by_charge": {"+4": {"nearest_atoms_Å": {"O": [1.95, 1.95, 2.05, 2.05, 2.05, 2.05]}, "largest_move_of_a_host_atom_Å": 0.46, "the_cell's_moment_μB": 2, "moment_on_the_guest_μB": 1.39, "highest_filled_orbital": {"eV": 0.38, "percent_on_the_guest": 46}, "lowest_empty_orbital": {"eV": 2.42, "percent_on_the_guest": 56}}, "+3": {"nearest_atoms_Å": {"O": [2.09, 2.09, 2.09, 2.09, 2.09, 2.09]}, "largest_move_of_a_host_atom_Å": 0.28, "the_cell's_moment_μB": 1, "moment_on_the_guest_μB": 0.81, "highest_filled_orbital": {"eV": 0.53, "percent_on_the_guest": 48}, "lowest_empty_orbital": {"eV": 3.03, "percent_on_the_guest": 70}}, "+2": {"nearest_atoms_Å": {"O": [2.16, 2.16, 2.16, 2.16, 2.16, 2.16]}, "largest_move_of_a_host_atom_Å": 0.2, "the_cell's_moment_μB": 0, "highest_filled_orbital": {"eV": 1.23, "percent_on_the_guest": 68}, "lowest_empty_orbital": {"eV": 5.41, "percent_on_the_guest": 51}}, "+1": {"nearest_atoms_Å": {"O": [2.19, 2.19, 2.19, 2.19, 2.45, 2.45]}, "largest_move_of_a_host_atom_Å": 0.17, "the_cell's_moment_μB": 1, "moment_on_the_guest_μB": 0.79, "highest_filled_orbital": {"eV": 2.52, "percent_on_the_guest": 60}, "lowest_empty_orbital": {"eV": 5.62, "percent_on_the_guest": 57}}, "0": {"nearest_atoms_Å": {"O": [2.38, 2.38, 2.39, 2.39, 2.39, 2.39], "Dy": [2.75, 2.75, 2.75, 2.75, 2.75, 2.75]}, "largest_move_of_a_host_atom_Å": 0.08, "the_cell's_moment_μB": 2, "moment_on_the_guest_μB": 1.65, "highest_filled_orbital": {"eV": 3.0, "percent_on_the_guest": 65}, "lowest_empty_orbital": {"eV": 5.8, "percent_on_the_guest": 3}}, "-2": {"nearest_atoms_Å": {"O": [2.0, 2.0], "Dy": [2.42, 2.77]}, "largest_move_of_a_host_atom_Å": 0.4, "the_cell's_moment_μB": 0, "highest_filled_orbital": {"eV": 3.49, "percent_on_the_guest": 61}, "lowest_empty_orbital": {"eV": 5.98, "percent_on_the_guest": 2}}}}, "DD-RSH-CAM": {"moments_and_shares": "Hirshfeld's and Voronoi's, in our DFT code", "by_charge": {"+6": {"is_settled": false, "nearest_atoms_Å": {"O": [1.92, 1.93, 1.93, 1.93, 1.94, 1.95]}, "largest_move_of_a_host_atom_Å": 0.5, "the_cell's_moment_μB": 4, "moment_on_the_guest_μB": 2.09, "highest_filled_orbital": {"eV": -0.13, "percent_on_the_guest": 0}, "lowest_empty_orbital": {"eV": 3.37, "percent_on_the_guest": 1}}, "+5": {"nearest_atoms_Å": {"O": [1.94, 1.94, 1.94, 1.94, 1.94, 1.94]}, "largest_move_of_a_host_atom_Å": 0.47, "the_cell's_moment_μB": 3, "moment_on_the_guest_μB": 2.09, "highest_filled_orbital": {"eV": -0.2, "percent_on_the_guest": 0}, "lowest_empty_orbital": {"eV": 3.67, "percent_on_the_guest": 56}}, "+4": {"nearest_atoms_Å": {"O": [1.93, 1.93, 2.03, 2.03, 2.04, 2.04]}, "largest_move_of_a_host_atom_Å": 0.48, "the_cell's_moment_μB": 2, "moment_on_the_guest_μB": 1.51, "highest_filled_orbital": {"eV": 0.32, "percent_on_the_guest": 44}, "lowest_empty_orbital": {"eV": 4.19, "percent_on_the_guest": 57}}, "+3": {"nearest_atoms_Å": {"O": [2.08, 2.08, 2.08, 2.08, 2.08, 2.08]}, "largest_move_of_a_host_atom_Å": 0.29, "the_cell's_moment_μB": 1, "moment_on_the_guest_μB": 0.87, "highest_filled_orbital": {"eV": 0.45, "percent_on_the_guest": 45}, "lowest_empty_orbital": {"eV": 4.9, "percent_on_the_guest": 70}}, "+2": {"nearest_atoms_Å": {"O": [2.15, 2.15, 2.15, 2.15, 2.15, 2.15]}, "largest_move_of_a_host_atom_Å": 0.21, "the_cell's_moment_μB": 0, "highest_filled_orbital": {"eV": 1.18, "percent_on_the_guest": 67}, "lowest_empty_orbital": {"eV": 7.0, "percent_on_the_guest": 5}}, "+1": {"nearest_atoms_Å": {"O": [2.19, 2.19, 2.19, 2.19, 2.44, 2.44]}, "largest_move_of_a_host_atom_Å": 0.17, "the_cell's_moment_μB": 1, "moment_on_the_guest_μB": 0.82, "highest_filled_orbital": {"eV": 2.5, "percent_on_the_guest": 59}, "lowest_empty_orbital": {"eV": 7.08, "percent_on_the_guest": 1}}, "0": {"nearest_atoms_Å": {"O": [2.38, 2.38, 2.39, 2.38, 2.39, 2.39], "Dy": [2.74, 2.74, 2.74, 2.74, 2.74, 2.74]}, "largest_move_of_a_host_atom_Å": 0.07, "the_cell's_moment_μB": 2, "moment_on_the_guest_μB": 1.72, "highest_filled_orbital": {"eV": 3.0, "percent_on_the_guest": 71}, "lowest_empty_orbital": {"eV": 7.11, "percent_on_the_guest": 2}}, "-2": {"nearest_atoms_Å": {"O": [1.99, 1.99], "Dy": [2.41, 2.77]}, "largest_move_of_a_host_atom_Å": 0.4, "the_cell's_moment_μB": 0, "highest_filled_orbital": {"eV": 4.03, "percent_on_the_guest": 52}, "lowest_empty_orbital": {"eV": 7.29, "percent_on_the_guest": 2}}}}}, "structure": {"host": {"relaxed_in": "r²SCAN", "relaxed_by": "VASP 6.6.1", "cell": {"a": 10.599}, "sites": [["Dy", "8a", 0, 0, 0], ["Dy", "24d", 0.2823, 0, 0.25], ["O", "48e", 0.0986, 0.1412, 0.6295]], "starting_structure": "a calculated one from the Materials Project"}, "defect_in_r²SCAN": {"supercell_vectors_Å": [[0.0, 0.0, -10.599], [0.0, 10.599, 0.0], [10.599, 0.0, 0.0]], "the_16_nearest_atoms_from_the_guest_by_charge_Å": {"+5": [["O", -1.2, 1.34, 0.84], ["O", -1.34, -0.84, -1.2], ["O", 1.34, 0.84, 1.2], ["O", 1.2, -1.34, -0.84], ["O", 0.84, 1.19, -1.34], ["O", -0.84, -1.19, 1.34], ["Dy", -0.28, -2.95, -0.02], ["Dy", 2.95, 0.02, -0.28], ["Dy", -2.95, -0.02, 0.28], ["Dy", 0.28, 2.95, 0.02], ["Dy", -0.02, 0.28, 2.95], ["Dy", 0.02, -0.28, -2.95], ["O", -3.76, 1.14, -1.31], ["O", 3.76, -1.14, 1.31], ["O", -1.31, 3.77, -1.14], ["O", 1.31, -3.77, 1.14]], "+4": [["O", -1.2, 1.35, 0.81], ["O", 1.2, -1.35, -0.81], ["O", -1.39, -0.96, -1.2], ["O", 1.39, 0.96, 1.2], ["O", -0.97, -1.22, 1.37], ["O", 0.97, 1.22, -1.38], ["Dy", 0.0, 0.28, 2.87], ["Dy", 0.0, -0.28, -2.87], ["Dy", 0.32, 2.91, 0.0], ["Dy", -0.32, -2.91, 0.0], ["Dy", 2.92, 0.06, -0.28], ["Dy", -2.92, -0.06, 0.28], ["O", -3.74, 1.13, -1.32], ["O", 3.74, -1.13, 1.32], ["O", -1.3, 3.75, -1.15], ["O", 1.3, -3.75, 1.15]], "+3": [["O", 1.41, 0.98, 1.22], ["O", -1.22, 1.41, 0.99], ["O", 0.99, 1.22, -1.41], ["O", -1.41, -0.99, -1.22], ["O", 1.22, -1.41, -0.98], ["O", -0.99, -1.22, 1.41], ["Dy", 0.31, 2.85, 0.02], ["Dy", -0.31, -2.85, -0.02], ["Dy", -2.85, -0.02, 0.31], ["Dy", -0.02, 0.31, 2.85], ["Dy", 0.02, -0.31, -2.85], ["Dy", 2.85, 0.02, -0.31], ["O", -3.73, 1.14, -1.3], ["O", -1.3, 3.73, -1.14], ["O", 3.73, -1.14, 1.3], ["O", 1.3, -3.73, 1.14]], "+2": [["O", 1.23, -1.44, -1.06], ["O", -1.45, -1.06, -1.23], ["O", 1.45, 1.06, 1.23], ["O", 1.06, 1.24, -1.45], ["O", -1.06, -1.23, 1.45], ["O", -1.23, 1.45, 1.06], ["Dy", -0.31, -2.8, -0.01], ["Dy", 0.01, -0.31, -2.8], ["Dy", 2.8, 0.01, -0.31], ["Dy", 0.31, 2.8, 0.01], ["Dy", -2.8, -0.01, 0.31], ["Dy", -0.01, 0.31, 2.8], ["O", -1.3, 3.73, -1.15], ["O", 1.31, -3.73, 1.15], ["O", -1.15, 1.3, -3.73], ["O", -3.73, 1.15, -1.31]], "+1": [["O", -1.21, 1.48, 1.09], ["O", 1.21, -1.48, -1.09], ["O", 1.09, 1.24, -1.46], ["O", -1.09, -1.24, 1.46], ["O", -1.66, -1.23, -1.33], ["O", 1.66, 1.23, 1.33], ["Dy", 0.06, 0.34, 2.75], ["Dy", -0.06, -0.34, -2.75], ["Dy", -2.76, -0.03, 0.28], ["Dy", 2.76, 0.03, -0.28], ["Dy", 0.35, 2.78, 0.03], ["Dy", -0.35, -2.78, -0.03], ["O", -1.29, 3.7, -1.15], ["O", 1.29, -3.7, 1.14], ["O", 1.16, -1.29, 3.72], ["O", -1.16, 1.29, -3.72]], "0": [["O", -1.62, -1.2, -1.28], ["O", 1.62, 1.2, 1.28], ["O", -1.28, 1.63, 1.21], ["O", 1.28, -1.63, -1.21], ["O", 1.21, 1.28, -1.63], ["O", -1.21, -1.28, 1.63], ["Dy", -0.34, -2.73, 0.01], ["Dy", 0.34, 2.73, -0.01], ["Dy", 0.01, 0.34, 2.73], ["Dy", -2.73, 0.01, 0.34], ["Dy", -0.01, -0.34, -2.73], ["Dy", 2.73, -0.01, -0.34], ["O", -3.71, 1.16, -1.28], ["O", 3.71, -1.16, 1.28], ["O", -1.28, 3.71, -1.16], ["O", 1.28, -3.71, 1.16]], "-2": [["O", 0.49, -1.32, -1.45], ["O", 0.49, 1.32, 1.45], ["Dy", 2.43, 0.0, 0.0], ["Dy", -0.81, 0.0, -2.66], ["Dy", -0.81, 0.01, 2.66], ["Dy", -0.8, -2.68, -0.33], ["Dy", -0.8, 2.68, 0.32], ["O", -1.93, -1.6, 1.32], ["O", -1.93, 1.61, -1.32], ["Dy", -2.98, 0.0, 0.0], ["O", -2.39, 1.4, 1.69], ["O", -2.39, -1.4, -1.69], ["O", 3.14, -1.39, 1.67], ["O", 3.14, 1.39, -1.68], ["O", 0.7, -1.36, 3.71], ["O", 3.47, -1.54, -1.3]]}}}, "notes": {"on all the methods": ["Charges from +6 to −2 were calculated, in a supercell of 80 atoms whose images lie 10.6 Å apart. There, at one mean-value k-point, away from Γ, VASP relaxed 140 defect structures with PBEsol, and then, with r²SCAN, the best at each charge that the defect held. A relaxation stops, often at its first step in the second functional, once it is predicted to gain under 4 meV more in the first or 8 meV in the second (16 after its first step), and that gain is counted. One that runs out of steps may have up to 50 meV left. The size correction (after Kumagai and Oba) uses a static permittivity of 12.7. Of the structures in PBEsol, 96 began from random places, at charges of +5, +4, +3, +2, +1, 0, −1 and −2. Where PBEsol left other forms near the best there, the lowest few were relaxed in r²SCAN too. Last, eight in PBEsol began from the best structure of a nearby charge. That stage found no clearly lower state that is counted.", "Only its likeliest places and some random ones were calculated, so a lower one may have been missed.", "A guest that takes a host atom's site, and leaves that atom between the others, can count as this defect too, but the search often misses such forms. The values aren't compared with those of the two as separate defects, which may cost less.", "Only the nearest neighbours are listed, so longer bonds may be left out.", "Every value leaves out spin–orbit coupling, which in r²SCAN narrows the host's gap by 0.02 eV (0%).", "The host was relaxed with its symmetry kept. On a coarser k-mesh that both codes took, VASP's gap with the supercell's PAW files differs from our DFT code's in HSE06 by +0.041 eV (+0.7%), and in DD-RSH-CAM by +0.044 eV (+0.7%). The conduction-band bottom is set by our DFT code's gap, so depths below it from VASP's cells would change by as much against VASP's own.", "DD-RSH-CAM's share of exact exchange comes from the electronic permittivity in r²SCAN, and wasn't made self-consistent. Fitted to the screening in the random-phase approximation on r²SCAN's bands, its inverse range is 1.41 Å⁻¹.", "The search can still miss a lower structure. In 91 settled defects of a random sample, twelve further random starting structures at each charge that they held lowered the least energy at some Fermi level by over 0.1 eV in 11, in r²SCAN's first supercell. The median of those falls was 0.4 eV (17% of the gap), and the largest 1.9 eV. Counting unstable charges too, 27 of 424 states fell by over 0.1 eV. This record's values include no such further random structures.", "Our DFT code ran the hybrids, and any G₀W₀, on VASP's lattice, where its own r²SCAN has this crystal under a pressure of 3.3 GPa. ", "To scale any error here, 0.1 eV is 1.8% of this crystal's gap in HSE06. The tests and other runs of ours that the methods' notes cite mostly used earlier builds of the programs."], "on r²SCAN": ["Aligned by the mean electrostatic potential, HSE06's valence-band top lies 0.75 eV below r²SCAN's, and its conduction-band bottom 0.18 eV above r²SCAN's, whose gap is 4.52 eV with the supercell's settings. The 4f electrons of Dy are held in the core, so any band edge, level or trapping that they would bring is left out. Unless it is said below, a deep level stays put while those edges move, so its depth changes by that edge's shift.", "With r²SCAN, VASP also relaxed the states that are stable or nearly so in a larger supercell, of 160 atoms whose images lie 15.0 Å apart, and corrected them likewise. That changed their energies by +0.32 eV at +5, +0.16 eV at +4, +0.11 eV at +3, +0.03 eV at +2, −0.01 eV at +1, −0.01 eV at 0, −0.06 eV at −1 and −0.08 eV at −2. The results include those changes, while the structures and the relaxation that follows a capture are the first cell's. Any other charge takes the change of the nearest one that was repeated. Counting from the valence-band top, the first cell alone gave (+5/+4) at 0.38 eV; (+4/+3) at 0.72 eV; (+3/+2) at 1.59 eV; (+2/+1) at 3.63 eV; (+1/0) at 4.14 eV; (0/−2) at 4.76 eV. A still larger cell might move (+5/+4) by up to as much again, either way.", "The level (0/−2) takes more than one electron at once (negative U), and there the charge −1 lies 0.11 eV higher.", "At a charge of +2, it has 6 O at 2.18 Å. At a charge of +1, with one unpaired electron and 76% of the atoms' spin on one Ru, it has 6 O at 2.20 to 2.46 Å. At a charge of +3, with one unpaired electron and 84% of the atoms' spin on one Ru, it has 6 O at 2.11 Å. At a charge of +4, with two unpaired electrons and 74% of the atoms' spin on one Ru, it has 6 O at 1.98 to 2.08 Å. At a charge of 0, with two unpaired electrons and 76% of the atoms' spin on one Ru, it has 6 O at 2.39 Å and 6 Dy at 2.75 Å.", "At a charge of +1 the defect can capture a hole from the valence-band top, which frees 3.60 eV. The atoms then move, by 3.2 amu^½ Å in mass-weighted distance, and give 1.39 eV to phonons, so the emission peaks at 2.21 eV. Of that relaxation, 0.33 eV is the correction for the cell's size, mostly for the ions' polarisation beyond it. The motion and its forces are only those within the cell. By the forces that set off that motion, the phonons' mean energy is 49 meV, and so the Huang–Rhys factor is 28. That makes the band 0.62 eV wide at half its height in the cold, and 0.72 eV at 300 K. The two states' parabolas cross 0.88 eV up, which is the classical barrier to capture without light. Any error in HSE06's gap passes into these energies. Stiff modes rule the phonons' mean energy, so the Huang–Rhys factor is a lower bound. This isn't the light of a transition within Ru's own d or f shells, which wasn't calculated. The hole is taken from its band's edge, though by this method it first traps itself in this crystal, by 0.48 eV, which would lower the zero-phonon line by as much. In our tests of an earlier version of this method in GaN, emission peaks were 0.15 to 0.9 eV too low, or 4 to 26% of its gap.", "Where Ru has a partly filled d or f shell, its levels are less sure, since r²SCAN misplaces such a shell. At a charge of +6 a state with four unpaired electrons lay lowest in PBEsol, but had some of its charge in a band. So the one that was kept, with two unpaired electrons, may be an excited state, and that charge more stable than it seems. That near the valence-band top, and at so high a charge, (+5/+4) may not lie in the gap at all, given the error of the correction for the cell's size. At a charge of +5 the correction for the cell's size is 4.2 eV. It takes the charge as a point, and hasn't been tested here at so high a charge, so what rests on that state is less sure than usual.", "No formation energy is given at a charge of +6, where the spin that lay lowest in PBEsol had some of its charge in a band, so that the one that was kept may be an excited state.", "With the Fermi level less than 1.32 eV above the valence-band top its energy is below zero, so it would form until it had pushed the Fermi level back.", "The size correction reaches 4.2 eV in the first supercell, so the energy at a charge of +5, +4 and +3 is less sure. The level (+5/+4) lies inside r²SCAN's own valence band, and would leave the gap if it moved with that edge to HSE06's. The level (+4/+3) lies inside r²SCAN's own valence band, and would leave the gap if it moved with that edge to HSE06's. By this method, the last hole at a charge of +5 is bound hardly more deeply, if at all, than one that traps itself in the perfect crystal, which gains 0.48 eV with its self-interaction avoided. So it may belong or pass to the host, and that charge may not be stable. Its structure at a charge of +5 and −2 isn't described here, and may differ by bonds that are broken or made. HSE06 often makes so wide a gap too narrow, by a few tenths of an eV or, in the widest, by over 2 eV, so levels may lie further from one edge or both than is given, and one just inside the true gap may be missed. The edges' error also passes into the formation energies of charged states, and of those with a shallow or localised carrier.", "The chemical potentials rest on energies at 0 K in r²SCAN, by our DFT code, of the elements, the host and any competing phases, each relaxed within its symmetry and searched for lower magnetic states in small cells. Those phases were picked from lists of known and predicted crystals by earlier calculations and learned potentials' estimates, so one may have been missed. Unmeasured cells that seem to be only the host with a little of the guest weren't counted.", "In our DFT code's runs too the 4f electrons of Dy were held in the core, which can put a potential that is counted from the metal some tenths of an eV off."], "on HSE06": ["Our DFT code then relaxed the perfect cell and twelve of the defect's structures in HSE06, on the same lattice. The perfect cell's atoms hardly moved. The valence-band top and the gap of 5.46 eV are HSE06's by our DFT code for the crystal's own cell, whose atoms were relaxed likewise, but on a k-mesh and with its symmetry kept. That widened the gap by 0.01 eV. The 4f electrons of Dy are held in the core, so any band edge, level or trapping that they would bring is left out.", "At each structure's end our DFT code searched for a lower electronic state, with the net spin free. The atoms were held in that search, so it can miss a state that is lower only once they have moved. For the states that count it found none more than 0.03 eV lower.", "At a charge of +6 the defect was also relaxed from the structure and spin that it has in DD-RSH-CAM, which gave the state that counts, whose gain on relaxing is from there.", "With r²SCAN, VASP also relaxed the states that are stable or nearly so in a larger supercell, of 160 atoms whose images lie 15.0 Å apart, and corrected them likewise. That changed their energies by +0.32 eV at +5, +0.16 eV at +4, +0.11 eV at +3, +0.03 eV at +2, −0.01 eV at +1, −0.01 eV at 0, −0.06 eV at −1 and −0.08 eV at −2. HSE06 wasn't run in that cell, and its energies at those charges are given the same changes. A still larger cell might move a level by up to as much again, either way. Any other charge takes the change of the nearest one that was repeated.", "As the Fermi level rises through the gap, the defect's charge goes from +4 to +3, then +2, then +1, then 0, then −2. (+4/+3) lies 0.51 eV above the valence-band top and 4.95 eV below the conduction-band bottom. (+3/+2) lies 1.39 eV above the valence-band top and 4.07 eV below the conduction-band bottom. (+2/+1) lies 3.59 eV above the valence-band top and 1.88 eV below the conduction-band bottom. (+1/0) lies 4.15 eV above the valence-band top and 1.31 eV below the conduction-band bottom. (0/−2) lies 4.89 eV above the valence-band top and 0.57 eV below the conduction-band bottom. It takes more than one electron at once (negative U), and there the charge −1 lies 0.13 eV higher.", "Counting from the valence-band top, the study from r²SCAN's energies, in HSE06's gap of 5.45 eV on r²SCAN's structure, has (+5/+4) at 0.23 eV; (+4/+3) at 0.67 eV; (+3/+2) at 1.51 eV; (+2/+1) at 3.60 eV; (+1/0) at 4.14 eV; (0/−2) at 4.73 eV.", "At a charge of +2, it has 6 O at 2.16 Å. At a charge of +3, with one unpaired electron and 82% of the atoms' spin on one Ru, it has 6 O at 2.09 Å. At a charge of +1, with one unpaired electron and 78% of the atoms' spin on one Ru, it has 6 O at 2.19 to 2.45 Å. At a charge of +4, with two unpaired electrons and 70% of the atoms' spin on one Ru, it has 6 O at 1.95 to 2.05 Å. At a charge of 0, with two unpaired electrons and 79% of the atoms' spin on one Ru, it has 6 O at 2.39 Å and 6 Dy at 2.75 Å.", "The defect's own relaxation in HSE06 gained 0.08 eV at +6, 0.06 eV at +5, 0.04 eV at +4, 0.03 eV at +3, 0.02 eV at +2, 0.01 eV at +1, 0.01 eV at 0, 0.02 eV at −1 and 0.01 eV at −2.", "At a charge of +1 the defect can capture a hole from the valence-band top, which frees 3.59 eV. The atoms then move, by 3.4 amu^½ Å in mass-weighted distance, and give 1.51 eV to phonons, so the emission peaks at 2.07 eV. Of that relaxation, 0.36 eV is the correction for the cell's size, mostly for the ions' polarisation beyond it. The motion and its forces are only those within the cell. By the forces that set off that motion, the phonons' mean energy is 52 meV, and so the Huang–Rhys factor is 29. That makes the band 0.66 eV wide at half its height in the cold, and 0.76 eV at 300 K. The two states' parabolas cross 0.71 eV up, which is the classical barrier to capture without light. Any error in HSE06's gap passes into these energies. Stiff modes rule the phonons' mean energy, so the Huang–Rhys factor is a lower bound. This isn't the light of a transition within Ru's own d or f shells, which wasn't calculated. This hybrid's light, as it's calculated here, wasn't checked against measurement.", "Where Ru has a partly filled d or f shell, its levels are less sure, since its starting structures and spins come from semilocal functionals, and a hybrid too can misplace such a shell.", "HSE06 often makes so wide a gap too narrow, by a few tenths of an eV or, in the widest, by over 2 eV, so levels may lie further from one edge or both than is given, and one just inside the true gap may be missed."], "on DD-RSH-CAM": ["Our DFT code then relaxed the perfect cell and twelve of the defect's structures in DD-RSH-CAM, on the same lattice. The perfect cell's atoms hardly moved. The valence-band top and the gap of 6.73 eV are DD-RSH-CAM's by our DFT code for the crystal's own cell, whose atoms were relaxed likewise, but on a k-mesh and with its symmetry kept. That narrowed the gap by 0.01 eV. The 4f electrons of Dy are held in the core, so any band edge, level or trapping that they would bring is left out. DD-RSH-CAM's share of exact exchange falls from 100% at short range to 25% at long range, which is the inverse of the crystal's electronic permittivity, and is half way between at 0.3 Å.", "At a charge of +6 the last holes include some on the host's atoms, up to 5.4 Å from the guest. Their level of 0.56 eV is hardly deeper, if at all, than that of a hole in the perfect crystal, which we estimate at 1.27 eV. So that charge isn't counted. Whether a charge more positive than +5 is stable isn't known.", "At each structure's end our DFT code searched for a lower electronic state, with the net spin free. The atoms were held in that search, so it can miss a state that is lower only once they have moved. For the states that count it found none more than 0.03 eV lower.", "With r²SCAN, VASP also relaxed the states that are stable or nearly so in a larger supercell, of 160 atoms whose images lie 15.0 Å apart, and corrected them likewise. That changed their energies by +0.32 eV at +5, +0.16 eV at +4, +0.11 eV at +3, +0.03 eV at +2, −0.01 eV at +1, −0.01 eV at 0, −0.06 eV at −1 and −0.08 eV at −2. DD-RSH-CAM wasn't run in that cell, and its energies at those charges are given the same changes. A still larger cell might move a level by up to as much again, either way. Any other charge takes the change of the nearest one that was repeated.", "As the Fermi level rises through the gap, the defect's charge seems to go from +6 to +5, then +4, then +3, then +2, then +1, then 0, then −2. (+6/+5) isn't settled, and came out 0.56 eV above the valence-band top and 6.17 eV below the conduction-band bottom. (+5/+4) lies 0.67 eV above the valence-band top and 6.06 eV below the conduction-band bottom. (+4/+3) lies 1.34 eV above the valence-band top and 5.39 eV below the conduction-band bottom. (+3/+2) lies 2.32 eV above the valence-band top and 4.41 eV below the conduction-band bottom. (+2/+1) lies 4.49 eV above the valence-band top and 2.24 eV below the conduction-band bottom. (+1/0) lies 5.05 eV above the valence-band top and 1.67 eV below the conduction-band bottom. (0/−2) lies 6.12 eV above the valence-band top and 0.60 eV below the conduction-band bottom. It takes more than one electron at once (negative U), and there the charge −1 lies 0.20 eV higher.", "Counting from the valence-band top, the study from r²SCAN's energies, in HSE06's gap of 5.5 eV, has (+5/+4) at 0.23 eV; (+4/+3) at 0.67 eV; (+3/+2) at 1.51 eV; (+2/+1) at 3.60 eV; (+1/0) at 4.14 eV; (0/−2) at 4.73 eV. That puts (+5/+4) 5.22 eV, (+4/+3) 4.79 eV, (+3/+2) 3.94 eV, (+2/+1) 1.85 eV, (+1/0) 1.32 eV and (0/−2) 0.72 eV below HSE06's conduction-band bottom.", "At a charge of +2, it has 6 O at 2.15 Å. At a charge of +3, with one unpaired electron and 87% of the atoms' spin on one Ru, it has 6 O at 2.08 Å. At a charge of +1, with one unpaired electron and 80% of the atoms' spin on one Ru, it has 6 O at 2.19 to 2.44 Å. At a charge of +4, with two unpaired electrons and 75% of the atoms' spin on one Ru, it has 6 O at 1.93 to 2.04 Å. At a charge of 0, with two unpaired electrons and 80% of the atoms' spin on one Ru, it has 6 O at 2.38 Å and 6 Dy at 2.74 Å.", "The defect's own relaxation in DD-RSH-CAM gained 1.02 eV at +6, 0.18 eV at +5, 0.11 eV at +4, 0.06 eV at +3, 0.03 eV at +2, 0.02 eV at +1, 0.01 eV at 0, 0.02 eV at −1 and 0.03 eV at −2.", "At a charge of +3 the defect can capture an electron from the conduction-band bottom, which frees 4.41 eV. The atoms then move, by 2.0 amu^½ Å in mass-weighted distance, and give 0.97 eV to phonons, so the emission peaks at 3.44 eV. Of that relaxation, 0.33 eV is the correction for the cell's size, mostly for the ions' polarisation beyond it. The motion and its forces are only those within the cell. By the forces that set off that motion, the phonons' mean energy is 60 meV, and so the Huang–Rhys factor is 16. That makes the band 0.57 eV wide at half its height in the cold, and 0.63 eV at 300 K. The two states' parabolas cross 3.0 eV up, which is the classical barrier to capture without light. Any error in DD-RSH-CAM's gap passes into these energies. Stiff modes rule the phonons' mean energy, so the Huang–Rhys factor is a lower bound. This isn't the light of a transition within Ru's own d or f shells, which wasn't calculated. This hybrid's light, as it's calculated here, wasn't checked against measurement.", "Where Ru has a partly filled d or f shell, its levels are less sure, since its starting structures and spins come from semilocal functionals, and a hybrid too can misplace such a shell. At a charge of +6 the correction for the cell's size is 4.3 eV. It takes the charge as a point, and hasn't been tested here at so high a charge, so what rests on that state is less sure than usual.", "In the study in r²SCAN, the last hole at a charge of +5 is bound hardly more deeply, if at all, than one that traps itself in the perfect crystal, which gains 0.48 eV with its self-interaction avoided. So it may belong or pass to the host, and that charge may not be stable. In our tests on oxides of Zn, Cd or main-group metals, DD-RSH-CAM's gap was usually wider than the measured one, in nine of them by 0.7 eV on average. So this gap may be too wide, and levels may lie nearer one edge or both than is given.", "The search can miss holes that are trapped on separate anions, and the hybrid was given a further start for them only where its notes say so, on one choice of atoms. So a state with several holes may lie lower than any here, by some tenths of an eV or more, which would move or add levels on the valence band's side.", "No charge more positive than +6 was calculated, though it may reach one, so a level may be missing, and the formation energy too high."]}, "run_times": ["HSE06 single point, with a search for lower states, in our DFT code, 2 runs (80 to 81 atoms): 386 to 390 s each on 8 vCPUs (AMD EPYC, Intel Xeon).", "HSE06 relaxation, with a search for lower states, in our DFT code, 13 runs (80 to 81 atoms): 262 to 5,487 s each on 8 vCPUs (AMD EPYC, Intel Xeon).", "HSE06 band edges of the host in our DFT code (40 atoms): 62 s on 16 vCPUs (AMD EPYC).", "HSE06 relaxation of the host's own cell in our DFT code (40 atoms): 125 s on 8 vCPUs (AMD EPYC).", "HSE06 band edges of the host in our DFT code (40 atoms): 200 s on 8 vCPUs (Intel Xeon).", "DD-RSH-CAM single point, with a search for lower states, in our DFT code, 2 runs (80 to 81 atoms): 485 to 574 s each on 8 vCPUs (AMD EPYC, Intel Xeon).", "DD-RSH-CAM relaxation, with a search for lower states, in our DFT code, 13 runs (80 to 81 atoms): 232 to 14,414 s each on 8 vCPUs (AMD EPYC, Intel Xeon).", "DD-RSH-CAM band edges of the host in our DFT code (40 atoms): 78 s on 16 vCPUs (AMD EPYC).", "DD-RSH-CAM relaxation of the host's own cell in our DFT code (40 atoms): 244 s on 8 vCPUs (AMD EPYC).", "DD-RSH-CAM band edges of the host in our DFT code (40 atoms): 572 s on 8 vCPUs (Intel Xeon).", "HSE06 single point of a reference in our DFT code (2 atoms): 45 s on 8 vCPUs (AMD EPYC).", "r²SCAN single point, with a search for lower states, in our DFT code, 8 runs (80 to 81 atoms): 59 to 271 s each on 8 vCPUs (AMD EPYC, Intel Xeon).", "r²SCAN single point of a reference in our DFT code (2 atoms): 10 s on 8 vCPUs (AMD EPYC).", "G₀W₀ of the host in our DFT code (40 atoms): 27 s on 16 vCPUs (Intel Xeon).", "G₀W₀ of a doped supercell in our DFT code (81 atoms): 110 s on 16 vCPUs (Intel Xeon)."]}